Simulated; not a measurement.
{"formula": "CuRhSiS4", "space_group": "Imma", "property": "relaxed structure and formation energy", "method": {"name": "r²SCAN", "program": "dft", "known_error": "On compounds other than oxides and halides in our tests, it missed measured formation enthalpies by 0.06 eV per atom and volumes by 1.6% on average. Its competing phases and elements may have used one too. Put on one zero, their energies agreed within 0.13 meV per atom in nine of ten, but about one magnetic run in fifty ended in another state."}, "notes": ["A learned potential took the relaxation's first steps, and DFT finished it. No distortion of lower symmetry was looked for, except any that an order of spins or orbitals brings, so the crystal may be unstable against one.", "The hull is built from a list of measured and predicted phases of these elements, in the same method. Most of those were relaxed by a learned potential and then loosely by DFT, which in a few left the potential's cell as it was.", "In our tests the cohesive energies of 22 transition metals missed by 0.4 eV per atom on average, and a compound carries its elements' errors in proportion.", "A label such as S1 counts that element's sites, in the structure's order.", "The formation energy is relative to fcc Cu, fcc Rh, diamond Si and orthorhombic S₈.", "Our list of phases has no other structure of this formula, so none was compared.", "r²SCAN puts Cu's and Ag's filled d levels too high, so such a compound's gap is typically 0.6 to 1.1 eV too narrow, and can close."], "values": {"formation_energy_eV_per_atom": -0.688, "energy_above_hull_meV_per_atom": 0, "cohesive_energy_eV_per_atom": 4.38, "band_gap_eV": 1.08, "gap_is_direct": false, "least_direct_gap_eV": 1.23, "density_g_per_cm3": 4.64, "volume_Å3_per_atom": 16.49, "magnetic_order": "none", "dimensions_of_bonding": 3, "is_polar": false, "nearest_neighbours_Å": {"Cu–S": 2.25, "Si–S": 2.28, "Rh–S": 2.36}, "neighbours": {"Cu": "4 S (2 at 2.25 and 2 at 2.30 Å) [CuS₄ tetrahedron]", "Rh": "6 S at 2.36 Å [RhS₆ octahedron, angles 84 to 96°]", "Si": "6 S (2 at 2.28 and 4 at 2.35 Å) [SiS₆ octahedron, angles 86 to 94°]", "S1": "1 Cu at 2.30 Å, 2 Si at 2.35 Å and 1 Rh at 2.36 Å", "S2": "1 Cu at 2.25 Å, 1 Si at 2.28 Å and 2 Rh at 2.36 Å"}, "shortest_distances_of_other_pairs_Å": {"Si–Si": 3.42, "Rh–Si": 3.44, "Rh–Rh": 3.5, "Cu–Si": 3.96}, "lowest_mixture_of_other_formulas": [{"formula": "CuRh2S4", "space_group": "Fd-3m", "share_of_atoms": 0.444, "formation_energy_eV_per_atom": -0.576, "structure_is_from": "the Materials Project"}, {"formula": "SiS2", "space_group": "Ibam", "share_of_atoms": 0.318, "formation_energy_eV_per_atom": -0.759, "structure_is_from": "the Materials Project"}, {"formula": "Cu3SiS4", "space_group": "I-42m", "share_of_atoms": 0.212, "formation_energy_eV_per_atom": -0.536, "structure_is_from": "Alexandria"}, {"formula": "Rh3Si2", "space_group": "P-3m1", "share_of_atoms": 0.026, "formation_energy_eV_per_atom": -0.858, "structure_is_from": "the Materials Project"}], "energy_above_that_mixture_meV_per_atom": -55}, "structure": {"cell": {"a": 6.84, "b": 6.992, "c": 9.653}, "sites": [["Cu", "4e", 0, 0.25, 0.6198], ["Rh", "4a", 0, 0, 0], ["Si", "4c", 0.25, 0.25, 0.25], ["S", "8h", 0, 0.0198, 0.2444], ["S", "8i", 0.2308, 0.25, 0.0146]], "relaxed_in": "r²SCAN", "before_relaxation": {"source": "a guess, made by putting other elements into another crystal's structure, and relaxing or resizing it with learned potentials", "space_group": "Imma", "cell": {"a": 6.845, "b": 7.035, "c": 9.637}, "sites": [["Cu", "4e", 0, 0.25, 0.6205], ["Rh", "4a", 0, 0, 0], ["Si", "4c", 0.25, 0.25, 0.25], ["S", "8h", 0, 0.021, 0.2456], ["S", "8i", 0.2313, 0.25, 0.014]]}}, "notes_on_the_results": {"notes": ["Through its 4 S, Cu shares corners with 6 Rh and 6 Si. Through its 6 S, Rh shares edges with 2 Rh and 4 Si, and corners with 6 Cu. Through its 6 S, Si shares edges with 4 Rh and 2 Si, and corners with 6 Cu.", "The relaxed crystal is itself among the listed phases, one built by analogy with a form of CuRhGeS₄.", "No moments survive from a start with parallel spins.", "The band gap is indirect, from Γ to a point near k = (0.44, 0.56, 0). The least direct gap lies at Γ. Here k is in the reciprocal axes of the conventional cell."]}, "run_times": {"relaxation_and_ground_state": ["The learned potential PET-MAD, first guess at the structure, which DFT may not use (14 atoms): 12 s on 4 vCPUs (Intel Xeon).", "r²SCAN single point, 2 runs (14 atoms): 19 s (48 k-points, spin-polarised) and 21 s (192 k-points) on 4 vCPUs (AMD EPYC).", "r²SCAN relaxation (14 atoms, 48 k-points, 6 steps): 17 s on 4 vCPUs (AMD EPYC).", "r²SCAN single point with band energies, 3 runs (14 atoms, 48 k-points): from 11 s (bands at 9 k-points) to 21 s (bands at 15 k-points) on 4 vCPUs (AMD EPYC), summing to 53 s.", "Together these used 8.1 vCPU-minutes."]}}